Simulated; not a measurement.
{"formula": "CoFe(PO4)2", "space_group": "P1", "property": "band gap and magnetic moments under pressure", "method": {"name": "r²SCAN+U (U = 2.3 eV on Co and 2.5 eV on Fe), from cells of slightly less and more volume with the shape and atoms relaxed, at 0 K", "program": "dft", "known_error": "In our tests of r²SCAN on nine mostly stiff crystals without moments, the gap's dE/d ln V was on average 1.0 eV from the measured one and its dE/dP 7 meV per GPa, though a soft crystal's error per GPa can be many times that, and those tests say nothing of a magnet's slopes."}, "notes": ["The remaining notes are on the crystal's structure and ground state.", "In our tests on oxides, the gap in r²SCAN with a U missed measured ones by 0.5 eV on average, and was about as often too wide as too narrow.", "r²SCAN+U can choose the wrong magnetic order, or give one to a crystal that really has none.", "With a U, an order of the d orbitals can distort a crystal far more than it really does."], "caution": "The crystal's structure or ground state is in some doubt; see the notes after the results.", "structure": {"cell": {"a": 8.273, "b": 8.296, "c": 8.314, "alpha": 62.08, "beta": 62.14, "gamma": 62.23}, "sites": [["Co", "1a", 0, 0, 0], ["Co", "1a", 0.1445, 0.1454, 0.1435], ["Co", "1a", 0.6472, 0.6464, 0.6451], ["Fe", "1a", 0.2916, 0.2913, 0.2899], ["Fe", "1a", 0.5017, 0.5, 0.4994], ["Fe", "1a", 0.7927, 0.7926, 0.7903], ["P", "1a", 0.0988, 0.6943, 0.3942], ["P", "1a", 0.1949, 0.5993, 0.8949], ["P", "1a", 0.3954, 0.0971, 0.6932], ["P", "1a", 0.6006, 0.8968, 0.1934], ["P", "1a", 0.6945, 0.3967, 0.0958], ["P", "1a", 0.8975, 0.1942, 0.5974], ["O", "1a", 0.0413, 0.6431, 0.8173], ["O", "1a", 0.0521, 0.2065, 0.3945], ["O", "1a", 0.0853, 0.8971, 0.2392], ["O", "1a", 0.1424, 0.5382, 0.3208], ["O", "1a", 0.1524, 0.754, 0.9704], ["O", "1a", 0.2059, 0.396, 0.0493], ["O", "1a", 0.2392, 0.0828, 0.8952], ["O", "1a", 0.2544, 0.6526, 0.4684], ["O", "1a", 0.3235, 0.1395, 0.5362], ["O", "1a", 0.3972, 0.0498, 0.2046], ["O", "1a", 0.3991, 0.5854, 0.7412], ["O", "1a", 0.4681, 0.2539, 0.6517], ["O", "1a", 0.5394, 0.3214, 0.1374], ["O", "1a", 0.5511, 0.8948, 0.7075], ["O", "1a", 0.5876, 0.7418, 0.3959], ["O", "1a", 0.6492, 0.8204, 0.038], ["O", "1a", 0.6497, 0.4702, 0.2523], ["O", "1a", 0.7075, 0.5522, 0.8935], ["O", "1a", 0.7428, 0.3975, 0.5833], ["O", "1a", 0.7556, 0.973, 0.1536], ["O", "1a", 0.8204, 0.0403, 0.6405], ["O", "1a", 0.8952, 0.708, 0.5486], ["O", "1a", 0.8979, 0.243, 0.0815], ["O", "1a", 0.9717, 0.1525, 0.7528]], "relaxed_in": "r²SCAN+U (U = 2.3 eV on Co and 2.5 eV on Fe)", "starting_structure": "a calculated one from the Alexandria database"}, "values": {"gap_slope_with_pressure_meV_per_GPa": null, "gap_slope_with_log_volume_eV": null, "least_direct_gap_slope_with_log_volume_eV": null, "log_moment_slope_with_log_volume": null, "hydrostatic_bulk_modulus_GPa": null}, "ground_state": {"method": "r²SCAN+U", "program": "dft", "energy_above_hull_meV_per_atom": 68, "band_gap_eV": 0.47, "magnetic_order": "ferrimagnetic", "kind_of_order_is_decided_in_this_method": false}, "notes_on_the_results": {"notes": ["Under pressure the cell's shape doesn't follow smoothly, so the numbers that follow may be far off, and don't count as results. With 2% less and more volume (steps of 0.02 in ln V), and the shape and atoms relaxed, in the same magnetic order, the pressure changes by +5.20 and −2.55 GPa, which is a bulk modulus of 194 GPa. Each 1% of volume changes a by 0.76%, b by 0.83% and c by −0.25%, and the angles too. The r²SCAN+U gap changes by +162 meV when squeezed and by −298 meV when stretched. Those make no single slope. The squeezed side alone gives a dE/d ln V of −8.09 eV and the stretched side −14.89, and neither counts as a result. The least direct gap changes by +178 meV when squeezed and by −306 meV when stretched. Those make no single slope. The squeezed side alone gives a dE/d ln V of −8.89 eV and the stretched side −15.29, and neither counts as a result. The integral of the spin density's size, which is 0.70 μB per atom, changes by +0.14% when squeezed and by −0.82% when stretched. Those make no single slope, as where the spin state changes. The squeezed side alone gives a d ln m/d ln V of −0.07 and the stretched side −0.41, and neither counts as a result.", "The remaining notes are on the crystal's structure and ground state.", "The crystal's structure is within 0.1 Å of space group R3.", "The crystal's relaxation began in space group R3 with 36 atoms in the primitive cell, and didn't keep that symmetry.", "The magnetic order is undecided, since the runs disagree on how the lowest states rank.", "Against the structure on which the magnetic orders were first compared, the lowest one's relaxation strains the crystal by up to 2.3% and shifts atoms by up to 0.09 Å."]}, "run_times": {"this_property": ["r²SCAN+U relaxation in a fixed cell, 11 runs (36 atoms, 5×5×5 k-mesh, spin-polarised): from 4.9 min (1 step) to 22 min (9 steps) on 16 vCPUs (Intel Xeon), summing to 2.8 h.", "r²SCAN+U single point with band energies, 3 runs (36 atoms, 5×5×5 k-mesh, spin-polarised): from 3.3 min to 9.5 min (both of those: bands at 49 k-points) on 16 vCPUs (Intel Xeon), summing to 17 min.", "Together these used 50 vCPU-hours."]}}